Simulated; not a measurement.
{"material": "amorphous SiO₂/largely crystalline HfO₂ with an oxide layer of 50% Be and 50% Mg", "family": "dipole layers between amorphous silica and largely crystalline hafnia", "design": {"dopant": "Mg", "codopant": "Be", "share": 50}, "added_cations_1e14_per_cm2": {"Be": 3.63, "Mg": 3.63}, "method": "Learned potentials made this structure. NEP89 quenched the two films, and PET-MAD relaxed them, and then, with every mass set to 25 u, melted the middle of the stack at 5000 K, held it at 3200 K for 4.5 ps, cooled it to 1400 K in 9 ps and then to 100 K, and relaxed it. r²SCAN at 500 eV (PAW, Γ point, dipole correction) then relaxed it for up to 12 steps, towards 0.12 eV/Å. Atoms tagged 0 stayed where the potentials put them, and those tagged 2 moved as one body. The undoped stacks' and crystalline oxides' values were calculated beforehand in the DFT code, with the same PAW files. A threshold shift is the vacuum step of a blank, which is the same stack with a layer of HfO₂, less this stack's.", "check_against_measurements": "This method missed its check: for six elements, differences between mean shifts were 0.32 V off, where 0.25 was allowed and predicting no change gives 0.44. That supports a large change's direction, and not its size. The other quantities are unchecked. No measured shift was compared for Be.", "limits": "There is no silicon channel, gate metal or fixed charge, and the layer was put at the interface by hand. The potentials have no explicit long-range electrostatics. PET-MAD's energies favour large dipoles more than r²SCAN's do, so it probably exaggerates differences between layers. The slab's free faces can set its gap. The melt's height is fixed by an assumed volume for each oxide, which the added thickness mostly repeats.", "note": "This is one small glass. Its step scatters from glass to glass by 0.6 to 1.2 V, depending on the layer, so only the mean of many is a prediction. A state's shares are as the DFT code divides it among the atoms, and another division would give other shares.", "zero_of_the_shifts": "The blank only adds HfO₂ to HfO₂, which should shift nothing, yet its vacuum step lies 0.26 ± 0.05 V from that of the stack with no layer, for an unknown cause. So the zero of these shifts is unsure by about that much, and those from the blank were mostly more negative than the measured ones. This layer's mean shift is negative from the blank and positive from the stack with no layer, so the calculation doesn't show which way it moves a threshold.", "threshold_shift_of_all_cells_V": {"mean": -0.134, "standard_error": 0.073, "cells": 125, "mean_from_the_stack_with_no_layer": 0.137}, "r2SCAN": {"vacuum_step_hafnia_less_silica_eV": 0.003, "slab_gap_eV": 3.75, "highest_filled_state_shares": {"O": 0.95, "Si": 0.0, "Hf": 0.05, "Be": 0.0, "Mg": 0.0}, "lowest_empty_state_shares": {"O": 0.67, "Si": 0.18, "Hf": 0.03, "Be": 0.04, "Mg": 0.08}, "threshold_shift_V": -1.683, "largest_force_left_eV_per_angstrom": 0.106, "dopants": {"Be": {"effective_coordination_number": 2.85, "oxygen_bond_angstrom": 1.547, "share_of_its_oxygens_on_Si": 0.6, "share_of_its_oxygens_on_Hf": 0.3}, "Mg": {"effective_coordination_number": 4.18, "oxygen_bond_angstrom": 2.029, "share_of_its_oxygens_on_Si": 0.67, "share_of_its_oxygens_on_Hf": 0.53}}, "Si_O_Si_bridges": 38, "oxygens_on_one_Si": 20, "O_O_bonds": 0}, "structure_from_the_learned_potentials": {"cell_angstrom": [10.5, 10.5, 28.0], "elements": "O O Si O O Si O Si Si O O O Si O O O O O O O O O O Si O O O O O Si Si O Si Si O O O O Si O O O O Si Si O Si Si Si O O Si Si O Si O O O Si O O O Si O Si O O Si O O O Si O O Hf O O O Hf O Hf O O O O O O Hf O O Hf O O O O O Hf O Hf O Hf O Hf O Hf Hf O Hf Hf Hf O Hf O O Hf O O Hf O Hf O Hf O O O O O O O O Hf Hf O Hf O O O O Hf O Hf O O O O Be O Mg O Be Mg O Mg O Be O O O Be Mg", "tags": "1011100100000111101111000110011001011110001000101000001011010010000110101212212112111221121111211222112222122221212121221122122111121112222112121111111111111111", "positions_angstrom": [[6.814, 8.063, 11.426], [4.267, 9.809, 8.782], [1.11, 0.626, 11.572], [10.402, 1.192, 10.614], [5.423, 1.483, 14.566], [1.011, 0.326, 6.735], [6.202, 9.382, 6.862], [8.78, 1.18, 10.502], [4.406, 6.244, 7.204], [1.91, 1.123, 5.634], [3.037, 5.492, 7.595], [6.726, 3.792, 5.174], [10.164, 8.204, 6.622], [1.156, 6.453, 9.869], [2.809, 2.512, 14.235], [0.963, 7.727, 15.062], [7.528, 4.459, 12.076], [7.624, 4.59, 7.592], [2.096, 10.046, 10.689], [4.584, 3.944, 15.509], [7.787, 1.966, 11.499], [3.299, 1.521, 9.558], [8.337, 10.475, 7.853], [10.288, 6.881, 9.164], [7.386, 8.302, 8.901], [1.976, 3.886, 9.446], [0.428, 0.103, 12.901], [5.408, 3.419, 7.456], [9.9, 5.67, 8.158], [1.004, 6.416, 14.2], [3.922, 0.212, 17.24], [10.489, 1.35, 7.441], [3.357, 1.663, 6.16], [1.68, 5.127, 10.605], [8.288, 2.269, 6.521], [2.1, 1.994, 11.694], [3.193, 5.457, 11.083], [0.674, 2.808, 16.776], [8.015, 8.498, 10.372], [9.252, 4.658, 5.67], [2.946, 2.609, 7.442], [0.332, 9.541, 6.009], [2.047, 6.724, 12.946], [2.288, 4.052, 7.77], [7.985, 3.82, 6.202], [8.599, 2.178, 9.156], [6.692, 3.212, 11.413], [4.647, 9.438, 7.241], [2.879, 0.033, 9.259], [0.233, 6.815, 5.988], [1.908, 10.267, 7.959], [6.268, 4.406, 8.446], [8.918, 1.454, 7.759], [4.84, 5.424, 5.838], [8.628, 6.131, 14.932], [10.433, 8.205, 8.237], [7.149, 6.173, 14.19], [6.383, 3.789, 9.901], [7.622, 9.087, 7.516], [9.224, 7.36, 10.362], [4.16, 0.255, 6.388], [5.475, 5.844, 8.412], [5.197, 2.436, 15.823], [4.175, 7.852, 6.994], [10.364, 5.351, 6.626], [8.543, 8.26, 6.463], [1.026, 4.237, 6.769], [3.505, 6.562, 12.261], [4.02, 8.028, 11.749], [4.233, 2.712, 5.244], [5.293, 2.762, 12.052], [5.255, 3.833, 5.86], [5.478, 7.86, 19.069], [6.718, 0.792, 22.765], [6.94, 2.755, 18.699], [6.722, 4.292, 22.775], [1.467, 0.79, 22.766], [0.379, 0.588, 19.078], [2.763, 9.533, 22.397], [6.164, 0.871, 19.124], [6.676, 6.05, 18.731], [9.489, 2.54, 21.006], [3.922, 1.762, 16.685], [8.471, 9.968, 17.592], [2.95, 10.215, 13.415], [9.16, 7.792, 22.818], [6.767, 6.039, 20.814], [4.129, 1.392, 13.078], [8.716, 4.754, 15.752], [6.763, 9.542, 20.808], [1.469, 5.986, 18.66], [8.796, 2.301, 17.916], [2.765, 7.667, 18.354], [0.021, 0.587, 15.319], [6.768, 2.549, 20.812], [8.662, 7.508, 15.728], [5.3, 5.765, 15.057], [1.515, 6.036, 20.814], [2.765, 2.536, 22.4], [6.719, 7.793, 22.767], [6.835, 9.516, 18.675], [5.612, 4.298, 19.167], [8.015, 9.539, 22.392], [4.235, 9.535, 21.006], [0.101, 0.79, 21.292], [8.016, 2.538, 22.396], [1.527, 4.908, 14.686], [8.016, 6.039, 22.399], [2.764, 6.034, 22.401], [0.1, 7.789, 21.293], [3.909, 7.786, 22.824], [2.334, 3.583, 16.0], [3.913, 4.285, 22.826], [2.628, 4.934, 17.414], [5.35, 7.787, 21.296], [0.336, 7.815, 19.191], [4.238, 6.037, 21.013], [10.026, 0.832, 17.236], [1.467, 7.786, 22.769], [0.104, 4.29, 21.296], [0.291, 4.413, 19.174], [1.674, 9.51, 18.767], [9.16, 0.787, 22.817], [9.487, 9.54, 21.0], [4.817, 5.947, 13.003], [3.908, 0.781, 22.819], [1.518, 2.546, 20.812], [0.493, 9.425, 17.145], [8.047, 4.627, 18.534], [3.288, 0.218, 18.702], [4.259, 7.917, 17.118], [5.354, 4.289, 21.3], [5.791, 6.406, 16.916], [9.697, 4.143, 17.452], [4.876, 10.27, 11.842], [4.24, 2.539, 21.012], [1.514, 9.537, 20.81], [9.163, 4.287, 22.82], [5.349, 0.787, 21.294], [5.325, 9.765, 17.206], [9.594, 7.994, 17.394], [1.471, 4.289, 22.774], [10.171, 2.641, 13.484], [9.488, 6.039, 21.01], [3.97, 7.133, 15.32], [3.495, 9.507, 12.184], [0.691, 4.51, 11.678], [9.404, 4.2, 12.706], [7.996, 7.644, 18.602], [10.364, 1.209, 13.935], [6.693, 6.212, 12.292], [3.042, 9.638, 16.387], [1.498, 9.644, 14.858], [8.397, 10.071, 10.57], [2.499, 2.512, 10.256], [9.86, 6.022, 13.761], [10.484, 6.113, 17.281], [6.413, 2.62, 16.796], [5.419, 8.875, 11.581], [1.433, 3.316, 13.122]]}, "structure_after_r2SCAN": {"cell_angstrom": [10.5, 10.5, 28.0], "elements": "O O Si O O Si O Si Si O O O Si O O O O O O O O O O Si O O O O O Si Si O Si Si O O O O Si O O O O Si Si O Si Si Si O O Si Si O Si O O O Si O O O Si O Si O O Si O O O Si O O Hf O O O Hf O Hf O O O O O O Hf O O Hf O O O O O Hf O Hf O Hf O Hf O Hf Hf O Hf Hf Hf O Hf O O Hf O O Hf O Hf O Hf O O O O O O O O Hf Hf O Hf O O O O Hf O Hf O O O O Be O Mg O Be Mg O Mg O Be O O O Be Mg", "tags": "1011100100000111101111000110011001011110001000101000001011010010000110101212212112111221121111211222112222122221212121221122122111121112222112121111111111111111", "positions_angstrom": [[6.967, 8.1, 11.467], [4.267, 9.809, 8.782], [1.212, 0.732, 11.559], [10.464, 1.3, 10.64], [5.88, 1.667, 14.625], [1.011, 0.326, 6.735], [6.202, 9.382, 6.862], [8.858, 1.215, 10.511], [4.406, 6.244, 7.204], [1.91, 1.123, 5.634], [3.037, 5.492, 7.595], [6.726, 3.792, 5.174], [10.164, 8.204, 6.622], [1.179, 6.463, 9.85], [3.197, 2.689, 14.273], [1.326, 7.828, 15.252], [7.772, 4.501, 12.061], [7.624, 4.59, 7.592], [2.077, 10.134, 10.632], [5.065, 4.093, 15.559], [7.868, 1.986, 11.514], [3.373, 1.547, 9.522], [8.337, 10.475, 7.853], [10.288, 6.881, 9.164], [7.386, 8.302, 8.901], [2.111, 3.951, 9.479], [0.628, 0.2, 12.918], [5.408, 3.419, 7.456], [9.9, 5.67, 8.158], [1.354, 6.521, 14.36], [4.566, 0.411, 17.414], [10.489, 1.35, 7.441], [3.357, 1.663, 6.16], [1.854, 5.229, 10.631], [8.288, 2.269, 6.521], [2.232, 2.069, 11.701], [3.362, 5.659, 11.077], [1.235, 2.96, 16.882], [8.085, 8.533, 10.349], [9.252, 4.658, 5.67], [2.946, 2.609, 7.442], [0.332, 9.541, 6.009], [2.37, 6.822, 13.104], [2.288, 4.052, 7.77], [7.985, 3.82, 6.202], [8.599, 2.178, 9.156], [6.858, 3.291, 11.427], [4.647, 9.438, 7.241], [2.89, 0.066, 9.256], [0.233, 6.815, 5.988], [1.908, 10.267, 7.959], [6.268, 4.406, 8.446], [8.918, 1.454, 7.759], [4.84, 5.424, 5.838], [9.027, 6.284, 15.045], [10.433, 8.205, 8.237], [7.564, 6.26, 14.243], [6.473, 3.852, 9.919], [7.622, 9.087, 7.516], [9.249, 7.355, 10.357], [4.16, 0.255, 6.388], [5.475, 5.844, 8.412], [5.728, 2.617, 15.906], [4.175, 7.852, 6.994], [10.364, 5.351, 6.626], [8.543, 8.26, 6.463], [1.026, 4.237, 6.769], [3.775, 6.633, 12.347], [4.258, 8.139, 11.916], [4.233, 2.712, 5.244], [5.462, 2.889, 12.098], [5.255, 3.833, 5.86], [6.148, 8.067, 19.126], [7.417, 1.012, 22.837], [7.532, 2.958, 18.766], [7.42, 4.511, 22.847], [2.166, 1.009, 22.837], [1.04, 0.781, 19.125], [3.462, 9.752, 22.468], [6.8, 1.072, 19.195], [7.329, 6.251, 18.801], [10.187, 2.759, 21.078], [4.484, 1.935, 16.79], [9.104, 10.156, 17.656], [3.299, 10.327, 13.711], [9.859, 8.011, 22.889], [7.465, 6.258, 20.885], [4.48, 1.502, 13.25], [9.179, 4.944, 15.909], [7.462, 9.761, 20.88], [2.079, 6.198, 18.734], [9.37, 2.488, 17.995], [3.426, 7.835, 18.469], [0.525, 0.747, 15.389], [7.466, 2.768, 20.883], [9.07, 7.667, 15.826], [5.735, 5.945, 15.162], [2.214, 6.255, 20.885], [3.464, 2.755, 22.471], [7.418, 8.012, 22.838], [7.502, 9.717, 18.756], [6.246, 4.518, 19.235], [8.714, 9.758, 22.464], [4.934, 9.754, 21.078], [0.8, 1.009, 21.364], [8.714, 2.757, 22.468], [1.89, 5.024, 14.831], [8.714, 6.258, 22.47], [3.463, 6.253, 22.473], [0.799, 8.008, 21.364], [4.607, 8.005, 22.895], [2.853, 3.765, 16.085], [4.612, 4.504, 22.897], [3.195, 5.146, 17.432], [6.048, 8.006, 21.367], [0.984, 8.039, 19.229], [4.936, 6.256, 21.084], [10.623, 1.043, 17.323], [2.166, 8.005, 22.84], [0.803, 4.509, 21.368], [0.945, 4.604, 19.239], [2.317, 9.712, 18.82], [9.859, 1.006, 22.888], [10.186, 9.759, 21.072], [5.102, 6.003, 13.065], [4.607, 1.0, 22.891], [2.216, 2.765, 20.884], [1.131, 9.628, 17.175], [8.682, 4.806, 18.673], [3.964, 0.422, 18.883], [4.91, 8.115, 17.256], [6.053, 4.508, 21.371], [6.342, 6.521, 16.992], [10.285, 4.339, 17.562], [5.187, 10.33, 12.06], [4.939, 2.758, 21.084], [2.212, 9.756, 20.881], [9.862, 4.506, 22.891], [6.048, 1.006, 21.365], [5.965, 9.977, 17.291], [10.224, 8.175, 17.375], [2.17, 4.508, 22.846], [10.446, 2.726, 13.569], [10.187, 6.258, 21.081], [4.529, 7.405, 15.424], [3.915, 9.552, 12.602], [0.952, 4.61, 11.776], [9.666, 4.268, 12.788], [8.652, 7.828, 18.634], [10.698, 1.284, 14.0], [6.98, 6.263, 12.355], [3.621, 9.833, 16.628], [1.967, 9.752, 15.178], [8.5, 10.094, 10.538], [2.65, 2.559, 10.284], [10.24, 6.158, 13.869], [11.059, 6.29, 17.376], [6.964, 2.818, 16.849], [5.639, 8.936, 11.672], [1.714, 3.39, 13.216]]}, "run_times": ["melt and quench of 2 cells with the learned potential PET-MAD, 64 runs (160 atoms): 2,148 to 7,943 s each on 4 vCPUs (AMD EPYC, Intel Xeon).", "r²SCAN relaxation, 126 runs (160 atoms): 101 to 791 s each on 16 vCPUs (AMD EPYC, Intel Xeon).", "HSE06 single point, 4 runs (160 atoms): 426 to 880 s each on 16 vCPUs (AMD EPYC, Intel Xeon)."]}